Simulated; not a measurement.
{"formula": "Sc2Co4Ga3", "space_group": "C2/m", "property": "magnetic ground state among collinear orders", "method": {"name": "r²SCAN", "program": "dft", "known_error": "On metals of V to Ni other than oxides and halides in our tests, it told rightly whether a magnet has a net moment or is an antiferromagnet in 82 of 96, made strong magnets' net moments 14% too large on average, and gave moments to 13 of 22 that have no magnetic order. Its competing phases and elements may have used any of our builds. Put on one zero, their energies agreed within 0.13 meV per atom in nine of ten, but about one magnetic run in fifty ended in another state."}, "notes": ["The moments are spins alone, and a site's is that within a sphere whose radius is about 0.4 of its atom's shortest bond.", "A label such as Co1 counts that element's sites, in the structure's order.", "r²SCAN puts the magnetic metals Cr, Fe and Co too low in energy beside many of their compounds, so one that has been made can seem unstable, most of all where that element is among its competing phases.", "Plain r²SCAN's moments in the antiferromagnetic metals that we tested were about right where the measured ones are large, but 1 to 2 μB too high where those are about 2 μB or less. Plain r²SCAN also gives moments, small or large, to many metals that have no magnetic order."], "caution": "Some of these results are doubtful; see the notes after them.", "values": {"magnetic_order": "antiferromagnetic", "kind_of_order_is_decided_in_this_method": true, "net_moment_μB_per_formula_unit": 0.0, "site_moments_μB": {"Sc": [0.06, -0.06], "Co1": [1.49, -1.49], "Co2": [1.17, -1.17]}, "list_of_orders": [{"order": "the ground state's order (spins opposed in none of the Co1–Co1 pairs at 2.31 Å, 1/3 of the Co2–Co2 pairs at 2.97 Å, half of the Co1–Co2 pairs at 3.12 Å, none at 3.15 Å, half at 4.37 Å and all at 4.39 Å)", "energy_meV_per_magnetic_atom": -10.8}, {"order": "spins opposed in none of the Co1–Co1 pairs at 2.31 Å, 1/3 of the Co2–Co2 pairs at 2.97 Å, none of the Co1–Co2 pairs at 3.12 Å, all at 3.15 Å, all at 4.37 Å and none at 4.39 Å", "energy_meV_per_magnetic_atom": -7.9}, {"order": "parallel spins", "energy_meV_per_magnetic_atom": 0}, {"order": "spins opposed in all of the Co1–Co1 pairs at 2.31 Å, none of the Co2–Co2 pairs at 2.97 Å, none of the Co1–Co2 pairs at 3.12 Å, none at 3.15 Å, none at 4.37 Å and none at 4.39 Å", "energy_meV_per_magnetic_atom": 16.7}]}, "structure": {"cell": {"a": 7.339, "b": 4.326, "c": 7.877, "beta": 86}, "sites": [["Sc", "4i", 0.3424, 0, 0.7828], ["Co", "4i", -0.0164, 0, 0.3506], ["Co", "4i", 0.3276, 0, 0.1064], ["Ga", "2a", 0, 0, 0], ["Ga", "4i", 0.3141, 0, 0.4135]], "relaxed_in": "r²SCAN", "starting_structure": "a calculated one from the Alexandria database"}, "ground_state": {"method": "r²SCAN", "program": "dft", "energy_above_hull_meV_per_atom": 54}, "notes_on_the_results": {"notes": ["By their coarse meshes of k-points, the list's energies can be several meV off.", "Spins are parallel out to 2.38 Å, and opposed in all of the Co2–Co2 pairs at 2.94 Å and in none at 3.01 Å.", "This is the lowest state found from 26 collinear starts. The list's distances and energies, per Co, are from rougher runs with fewer k-points, on the structure relaxed from parallel spins. With the two compared states relaxed and with the full k-points, this state lies 22 meV per Co below parallel spins. The list leaves out further states, from +18.7 up.", "This order ends lower than in the list, after a relaxation that strains the crystal by up to 3.5% and shifts atoms by up to 0.12 Å."]}}